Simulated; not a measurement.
{"formula": "SrSn8", "space_group": "I4/mmm", "property": "plasma frequency and Fermi velocity", "method": {"name": "r²SCAN", "program": "The DFT code and BoltzTraP2 26.3.1", "known_error": "In our tests on 28 metals, its plasma frequencies missed the measured ones by 13% in the median and were mostly too high, most of all in the magnets Fe and FeSn, at 1.7 and 2.6 times the measured."}, "notes": ["BoltzTraP2 interpolated the bands from 1380 irreducible k-points. The sums over the Fermi surface are at 300 K, without spin–orbit coupling. The plasma frequency is Drude's, unscreened. All electrons are taken to have one mean free path λ, which isn't calculated. Correlations that make electrons heavier are left out.", "The remaining notes are on the crystal's structure and ground state.", "r²SCAN puts grey tin, the reference for Sn, about 0.1 eV per atom too far below white tin, the metal (against the real difference in Mehl et al., arXiv:2010.07168). So a metal's formation energy can be about 0.1 eV too high for each Sn atom, as our fit to measured intermetallics also finds, with a wide scatter. That changes its energy above the hull only where elemental Sn is a competing phase."], "caution": "The crystal's structure or ground state is in some doubt; see the notes after the results.", "values": {"plasma_frequency_eV": 5.53, "rms_fermi_velocity_1e5_m_per_s": 7.55, "resistivity_times_mean_free_path_1e-16_ohm_m2": 13.3, "lowest_plasma_frequency_eV": 5.0, "highest_plasma_frequency_eV": 6.47, "resistivity_times_mean_free_path_along_best_axis_1e-16_ohm_m2": 10.3, "resistivity_times_mean_free_path_along_worst_axis_1e-16_ohm_m2": 15.5}, "structure": {"cell": {"a": 11.093, "c": 4.196}, "sites": [["Sr", "2a", 0, 0, 0], ["Sn", "8h", 0.318, 0.318, 0], ["Sn", "8i", 0.3403, 0, 0]], "relaxed_in": "r²SCAN", "starting_structure": "a calculated one from the Alexandria database"}, "ground_state": {"method": "r²SCAN", "program": "dft", "energy_above_hull_meV_per_atom": 215, "magnetic_order": "none"}, "notes_on_the_results": {"notes": ["The plasma frequency is 5.00 eV in the ab plane and 6.47 along c, with a root mean square of 5.53. On their own k-mesh, these sums have 0.59 states per eV and atom at the Fermi level.", "The resistivity times λ is 15.5 × 10⁻¹⁶ Ω m² in the ab plane and 10.3 along c, with a harmonic mean of 13.3.", "The remaining notes are on the crystal's structure and ground state.", "The crystal's relaxation moved far from the starting structure."]}, "run_times": {"this_property": ["r²SCAN single point with band energies (9 atoms, 180 k-points, bands at 48 k-points): 21 s on 4 vCPUs (Intel Xeon).", "r²SCAN single point with band energies, 8 runs (9 atoms, 180 k-points): from 7 s (bands at 110 k-points) to 40 s (bands at 1,380 k-points) on 16 vCPUs, summing to 2.7 min.", "BoltzTraP2, band interpolation and Boltzmann transport, 5 runs (9 atoms, 7 bands): from 9 s (48 irreducible k-points) to 29 s (1,380 irreducible k-points) on 4 vCPUs (AMD EPYC), summing to 77 s.", "Together these used 50 vCPU-minutes."]}}